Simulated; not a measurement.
{"formula": "Li2BiIrO6", "space_group": "R3", "property": "electric field gradients and quadrupole couplings", "method": {"name": "r²SCAN", "program": "dft", "known_error": "These runs use the DFT code's usual PAW data, as the ground state did."}, "notes": ["Spin–orbit coupling is left out, which can move the gradients at and beside Bi and Ir. In our tests it moved some heavy elements' by next to nothing, and Bi's in Bi₂Se₃ by over half.", "The gradients are those of the magnetic state, whose order, uneven filling of the orbitals or slight distortion can give a site a gradient or an asymmetry that the structure's symmetry forbids. Where it makes a site's atoms differ, the largest is given. An NQR line leaves out the hyperfine field of that order, which would split it.", "The gradient at Ir depends on how its open d shell is filled, which spin–orbit coupling, left out here, can change. In our tests on four salts of Fe with nearly degenerate d orbitals, the splittings were mostly 1.6 to 3 times too large.", "The remaining notes are on the crystal's structure and ground state.", "The magnetic orders were compared without spin–orbit coupling, which is strong on Ir, and can change which is lowest.", "r²SCAN can choose the wrong magnetic order, or give one to a crystal that really has none."], "caution": "The crystal's structure or ground state is in some doubt; see the notes after the results.", "structure": {"cell": {"a": 5.206, "c": 13.912}, "sites": [["Li", "3a", 0, 0, 0], ["Li", "3a", 0, 0, 0.498], ["Bi", "3a", 0, 0, 0.2147], ["Ir", "3a", 0, 0, 0.7057], ["O", "9b", 0.0183, 0.3244, 0.7753], ["O", "9b", 0.0165, 0.7185, 0.616]], "relaxed_in": "r²SCAN", "starting_structure": "a calculated one from the Alexandria database"}, "values": {"sites": {"Li1": {"Vzz_1e21_V_per_m2": 0.124, "asymmetry": 0.0, "isotope": "7Li", "quadrupole_coupling_size_MHz": 0.12, "highest_NQR_line_MHz": 0.06}, "Li2": {"Vzz_1e21_V_per_m2": 0.041, "asymmetry": 0.0, "isotope": "7Li", "quadrupole_coupling_size_MHz": 0.04, "highest_NQR_line_MHz": 0.02}, "Bi": {"Vzz_1e21_V_per_m2": 5.69, "asymmetry": 0.0, "Vzz_axis": "along c", "isotope": "209Bi", "quadrupole_coupling_size_MHz": 58.0, "highest_NQR_line_MHz": 9.67}, "Ir": {"Vzz_1e21_V_per_m2": 2.74, "asymmetry": 0.0, "isotope": "191Ir", "quadrupole_coupling_size_MHz": 54.1, "highest_NQR_line_MHz": 27.0}, "O1": {"Vzz_1e21_V_per_m2": 9.5, "asymmetry": 0.61, "isotope": "17O", "quadrupole_coupling_size_MHz": 5.88, "highest_NQR_line_MHz": 1.66}, "O2": {"Vzz_1e21_V_per_m2": 11.1, "asymmetry": 0.66, "isotope": "17O", "quadrupole_coupling_size_MHz": 6.86, "highest_NQR_line_MHz": 1.92}}}, "ground_state": {"method": "r²SCAN", "program": "dft", "energy_above_hull_meV_per_atom": 43, "magnetic_order": "ferromagnetic"}, "notes_on_the_results": {"notes": ["The gradients are for atoms at rest. Vzz is the tensor's principal value of largest size. A coupling is the size of eQVzz/h, for the isotope's tabulated quadrupole moment Q (Stone, IAEA, INDC(NDS)-0833, 2021, and for Bi arXiv:2503.19488). A site's number counts its element's sites in the structure's order.", "By Löwdin's projections in the DFT code, Bi's p orbital along the axis of Vzz holds 0.55 electrons, and the two across it 0.54 each on average. These counts move charge from anions to cations, so they compare only between sites with like neighbours, and to about 0.03 electron. In our tests an imbalance of under 0.2 electron followed the gradient poorly.", "The gradient at Ir is less sure than the known error says.", "The remaining notes are on the crystal's structure and ground state.", "Without a U, the gap in r²SCAN of a compound with moments on an open d shell can be several times too narrow."]}, "run_times": {"this_property": ["r²SCAN single point with electric field gradients (10 atoms, 7×7×7 k-mesh, spin-polarised): 64 s on 4 vCPUs (Intel Xeon).", "r²SCAN single point (10 atoms, 7×7×7 k-mesh, spin-polarised): 54 s on 4 vCPUs (Intel Xeon).", "Together these used 7.9 vCPU-minutes."]}}